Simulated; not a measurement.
{"formula": "Sr2CoZnN", "space_group": "P4/mmm", "property": "surface energy and work function", "of": {"face": "(0 0 1)", "termination": "half a plane of CoZn, with Sr2N at 1.79 Å beneath it as cut"}, "method": {"name": "r²SCAN on a slab", "program": "dft", "known_error": "In our r²SCAN tests on four faces of Fe and Ni, work functions were 0.25 to 1.0 eV too low, and Fe's mean surface energy matched measurement; other magnets' are untested."}, "notes": ["The slab was started in the crystal's magnetic order, and no other was tried at the face.", "The surface stress is rough: in our test on one face of a metal, it went from 0.8 to 1.9 N/m with the mesh and the thickness.", "The moments are sizes, for each element's outermost atoms, however deep those lie. Each is within a sphere whose radius is about 0.4 of its atom's shortest bond, so a change in that bond at the face changes the value by that alone.", "The cut leaves half of one plane on each side, and a face that ends in a whole plane can have very different values.", "The cut breaks 13.5 Sr–Co (3.26 Å), 13.5 Sr–Zn (3.26 Å) and 3.4 Co–N (1.79 Å) bonds per nm², for the two new faces together.", "The slab is bare and stoichiometric. A learned potential (PET-OMat) chose its cut and starting positions, from which r²SCAN relaxed it. A reconstruction may have been missed, and no other thickness was tried.", "The remaining notes are on the crystal's structure and ground state.", "r²SCAN can give a metal moments that are too large, or that the real one lacks, and can choose the wrong order.", "r²SCAN puts the magnetic metals Cr, Fe and Co too low in energy beside many of their compounds, so this crystal's energy above the hull may be too high."], "structure": {"cell": {"a": 5.444, "c": 3.571}, "sites": [["Sr", "2e", 0, 0.5, 0.5], ["Co", "1a", 0, 0, 0], ["Zn", "1c", 0.5, 0.5, 0], ["N", "1b", 0, 0, 0.5]], "relaxed_in": "r²SCAN", "starting_structure": "a calculated one from the Alexandria database", "slab": {"atoms": 40, "thickness_A": 14.3, "surface_cell": {"a": 5.44, "b": 10.89, "gamma": 90.0}}}, "values": {"surface_energy_J_per_m2": 1.03, "work_function_eV": 3.39, "tensile_surface_stress_averaged_over_directions_N_per_m": 1.1, "outer_atoms_move_out_from_slab_middle_A": {"Co": -0.14, "Zn": 0.4}, "moment_within_spheres_of_topmost_atoms_μB": {"Co": 1.54}, "their_moment_within_spheres_in_the_crystal_μB": {"Co": 1.33}}, "ground_state": {"method": "r²SCAN", "program": "dft", "energy_above_hull_meV_per_atom": 89, "magnetic_order": "antiferromagnetic"}, "notes_on_the_results": {"notes": ["Another cut of this face gives 0.95 J/m², as the mean of its two sides."]}, "run_times": {"this_property": ["The learned potential PET-OMat, first guess at the structure, which DFT may not use (10 atoms): 10 s on 4 vCPUs (AMD EPYC).", "The learned potential PET-OMat, screening and relaxations of candidate slabs, 3 runs (at most 96 atoms): from 89 s (1 face) to 6.6 min (12 faces) on 16 vCPUs (AMD EPYC), summing to 10 min.", "r²SCAN relaxation in a fixed cell, 4 runs (spin-polarised, cell with vacuum): from 35 s (20 atoms, 42 k-points, 4 steps) to 15 min (40 atoms, 28 k-points, 7 steps) on 16 vCPUs (Intel Xeon), summing to 27 min.", "r²SCAN single point, 8 runs (spin-polarised): from 33 s (10 atoms, 960 k-points) to 8.3 min (40 atoms, 64 k-points, cell with vacuum) on 16 vCPUs, summing to 22 min.", "Together these used 16 vCPU-hours.", "These runs were for 4 cuts of its faces together."]}}